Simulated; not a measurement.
{"formula": "ZrO2", "space_group": "P4_2/nmc", "property": "point defect", "of": {"defect": "interstitial Au"}, "method": {"name": "r²SCAN supercell at one k-point, searched from several starting structures in PBEsol, corrected for its size, and set against HSE06's band edges", "program": "VASP 6.6.1, with our DFT code for the band edges and the permittivity, and pydefect 0.10.1 for the correction", "known_error": "Twenty-nine levels of Ti to Cu, nearly all in tetrahedral semiconductors, were 0.2 eV from measured ones on average, but both in gaps of over 3.5 eV were 0.8 too high; formation energies were 0.5 eV off for Schottky and Frenkel pairs, nearly all in halides, and a like calculation of neutral oxygen vacancies was 0.8 eV off; those tests had no 4d or 5d guest."}, "notes": ["Charges from +4 to −3 were calculated, in a supercell of 60 atoms whose images lie 9.6 Å apart. There, at one mean-value k-point, away from Γ, VASP relaxed 20 defect structures with PBEsol, and then, with r²SCAN, the best at each charge that the defect held. A relaxation stops, often at its first step in the second functional, once it is predicted to gain under 4 meV more in the first or 8 meV in the second, and that gain is counted. One that runs out of steps may have up to 50 meV left. The size correction (after Kumagai and Oba) uses a static permittivity of 18 to 75 by axis.", "Spin–orbit coupling is left out, though it is strong in the 5d shell of Au, so any level or spin that involves that shell is less sure.", "The remaining notes are on the crystal's structure and ground state.", "The gap in r²SCAN is typically 20 to 30% too narrow, by our tests."], "caution": "Some of these results are doubtful; see the notes after them.", "structure": {"origin_choice": 2, "cell": {"a": 3.601, "c": 5.228}, "sites": [["Zr", "2a", 0.75, 0.25, 0.75], ["O", "4d", 0.25, 0.25, 0.0532]], "relaxed_in": "r²SCAN", "starting_structure": "a calculated one from the Materials Project"}, "values": {"stable_charges": null, "transition_levels": null, "formation_energy_with_fermi_level_at_valence_band_top_eV": null, "formation_energy_with_fermi_level_in_mid_gap_eV": null}, "ground_state": {"method": "r²SCAN", "program": "our DFT code", "energy_above_hull_meV_per_atom": 27, "magnetic_order": "none"}, "notes_on_the_results": {"notes": ["The band edges are HSE06's, by our DFT code, 5.7 eV apart. Aligned by the mean electrostatic potential, HSE06's valence-band top lies 0.73 eV below r²SCAN's, and its conduction-band bottom 0.39 eV above r²SCAN's, whose gap is 4.59 eV with the supercell's settings. Unless it is said below, a deep level stays put while those edges move, so its depth changes by that edge's shift.", "The defect's levels aren't settled, since at a charge of −2 and −3 the whole cell rearranged. Started from the same rearrangement, the perfect supercell gains nothing that matters in PBEsol, so the rearrangement is the defect's own, and reaches too far for this cell.", "The study goes on without counting those runs of the defect, so none of the numbers below is settled. That leaves no calculated state at a charge of −2, though one there may be stable. It may lie far lower, so any formation energy below may be far too high, and any charge beyond those that were calculated is a guess. As the Fermi level rises through the gap, the defect's charge goes from +4 to +3, then +1, then −1, then −3. (+4/+3) lies 1.22 eV above the valence-band top and 4.48 eV below the conduction-band bottom. (+3/+1) lies 2.04 eV above the valence-band top and 3.67 eV below the conduction-band bottom. It takes more than one electron at once, but there the charge +2 lies 0.10 eV higher, so near that a negative U isn't shown. (+1/−1) lies 3.74 eV above the valence-band top and 1.97 eV below the conduction-band bottom. It takes more than one electron at once (negative U), and there the charge 0 lies 0.48 eV higher. (−1/−3) isn't settled: at a charge of −2, a state that holds its hole may be missing. Whatever that state's energy, the charges −1 and −3 cross 5.43 eV above the valence-band top and 0.28 eV below the conduction-band bottom. The charge of −1 may not be stable at all, since the state at a charge of −2 may lie lower.", "At a charge of +3, it has 5 O at 1.97 to 2.39 Å. At a charge of +4, with one unpaired electron and 79% of the atoms' spin on one Au and two O, it has 6 O at 1.98 to 2.27 Å. At a charge of +1, it has 8 O at 2.29 to 2.46 Å and 4 Zr at 2.75 Å. At a charge of −1, it has 7 O at 2.42 to 2.90 Å and 3 Zr at 2.54 to 2.57 Å, and one O atom has moved 2.0 Å away from it. At a charge of −3, it has 8 O at 2.31 to 2.77 Å and 4 Zr at 2.61 to 2.77 Å, and one O atom has moved 1.1 Å away from it.", "Formation energy, not settled: 6.83 eV with the Fermi level in mid-gap (−1.33 eV at the valence-band top and 5.19 eV at the conduction-band bottom), under the conditions of growth that favour the defect most, with a chemical potential, counted from the element at 0 K, of 0.00 eV for Au, in equilibrium with elemental Au. Where the energy is below zero, the defect would form until it had moved the Fermi level.", "At a charge of −1 the defect can capture a hole from the valence-band top, which frees 3.26 eV. Its luminescence isn't settled, since its levels aren't, so these numbers are only for information. The atoms then move, by 10.4 amu^½ Å in mass-weighted distance, and give 1.35 eV to phonons, so the emission peaks at 1.91 eV. Of that relaxation, 0.36 eV is the correction for the cell's size, mostly for the ions' polarisation beyond it. The motion and its forces are only those within the cell. By the forces that set off that motion, the phonons' mean energy is 37 meV, and so the Huang–Rhys factor is 36. That makes the band 0.53 eV wide at half its height in the cold, and 0.67 eV at 300 K. The two states' parabolas cross 0.67 eV up, which is the classical barrier to capture without light. Any error in HSE06's gap passes into these energies. This capture is at the level (0/−1), 3.26 eV above the valence-band top and 2.45 eV below the conduction-band bottom. That isn't among the levels above, since the state at a charge of 0 misses being stable by 0.48 eV where it comes nearest. In that state, with one unpaired electron and 42% of the atoms' spin on one Au and one O, it has 8 O at 2.30 to 2.75 Å and 3 Zr at 2.56 to 2.65 Å, and one O atom has moved 1.0 Å away from it.", "At a charge of −2 and −3 at least one starting structure didn't settle, or rearranged the whole cell, and is left out. Where Au has a partly filled d or f shell, its levels are less sure, since r²SCAN misplaces such a shell.", "These further numbers aren't settled. States at a charge of −2 and −3 aren't counted, since the whole cell rearranged. If they are counted, then by r²SCAN's own states, at +4, +3, +2, +1, 0, −1, −2 and −3, (−1/−2) lies 0.68 eV below the conduction-band bottom, and (−2/−3) lies 0.47 eV below the conduction-band bottom.", "No charge more positive than +4 was calculated, though it may reach one, so a level may be missing, and the formation energy too high. Each charge's spin was chosen at a k-point that splits degenerate levels, and in PBEsol unless another came close there, so a higher one may be the true one. Only its likeliest places were calculated, so a lower one may have been missed. At a charge of −1 it has pushed one O so far that it may have taken that atom's site, and left that atom as the interstitial. The two may then cost less apart. Only the nearest neighbours are listed, so longer bonds may be left out.", "No functional gave this defect settled charges or levels, so there are none to compare.", "Across a series of dopants between the atoms in this crystal, r²SCAN, HSE06 and DD-RSH-CAM mostly agree on the trend of the levels that all three give as values. Among 11 dopants, 33 pairs of those levels have the same charges and lie at least 5% of the gap apart in some functional, and all three put 28 of these pairs in the same order. That leaves out any level that one of them doesn't settle, on which they may agree less. On whether a dopant can turn positive, negative, both or neither anywhere in the gap, they agree for 10 of the 11 whose stable charges all three give.", "The remaining notes are on the crystal's structure and ground state.", "The crystal lies 27 meV per atom above another structure of this formula, a measured one (COD 2300296) in space group P2_1/c."]}, "run_times": {"this_property": ["Our DFT code, r²SCAN single point (6 atoms, 150 k-points): 6 s on 4 vCPUs (Intel Xeon).", "Our DFT code, HSE06 single point with band energies (6 atoms, 72 k-points, bands at 4 k-points): 11 s on 16 vCPUs (AMD EPYC).", "Our DFT code, r²SCAN single point with band energies (6 atoms, 256 k-points, bands at 4 k-points): 9 s on 4 vCPUs (Intel Xeon).", "Our DFT code, r²SCAN DFPT Γ-point phonons, permittivity and Born charges with their ground state (6 atoms, 150 k-points, further k-points of its own for the field's response): 19 s on 4 vCPUs (AMD EPYC).", "pydefect, finite-size charge corrections, 27 runs: 2 to 3 s each on 4 vCPUs, summing to 63 s.", "Its runs, timed or not, include those on the perfect crystal, and any on an element, but not those behind its hull of competing phases."]}}